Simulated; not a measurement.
{"formula": "BaCu2GaSn", "space_group": "P4/nmm", "property": "plasma frequency and Fermi velocity", "method": {"name": "r²SCAN", "program": "The DFT code and BoltzTraP2 26.3.1", "known_error": "In our tests on 28 metals, its plasma frequencies missed the measured ones by 13% in the median and were mostly too high, most of all in the magnets Fe and FeSn, at 1.7 and 2.6 times the measured."}, "notes": ["BoltzTraP2 interpolated the bands from 600 irreducible k-points. The sums over the Fermi surface are at 300 K, without spin–orbit coupling. The plasma frequency is Drude's, unscreened. All electrons are taken to have one mean free path λ, which isn't calculated. Correlations that make electrons heavier are left out."], "structure": {"origin_choice": 2, "cell": {"a": 4.585, "c": 10.456}, "sites": [["Ba", "2c", 0.25, 0.25, 0.2367], ["Cu", "2a", 0.75, 0.25, 0], ["Cu", "2c", 0.25, 0.25, 0.6461], ["Ga", "2c", 0.25, 0.25, 0.8991], ["Sn", "2b", 0.75, 0.25, 0.5]], "relaxed_in": "r²SCAN", "starting_structure": "a calculated one from the Open Quantum Materials Database"}, "values": {"plasma_frequency_eV": 4.27, "rms_fermi_velocity_1e5_m_per_s": 5.49, "resistivity_times_mean_free_path_1e-16_ohm_m2": 18.4, "lowest_plasma_frequency_eV": 1.86, "highest_plasma_frequency_eV": 5.06, "resistivity_times_mean_free_path_along_best_axis_1e-16_ohm_m2": 13.6, "resistivity_times_mean_free_path_along_worst_axis_1e-16_ohm_m2": 62.1}, "ground_state": {"method": "r²SCAN", "program": "dft", "energy_above_hull_meV_per_atom": 134, "magnetic_order": "none"}, "notes_on_the_results": {"notes": ["The plasma frequency is 5.06 eV in the ab plane and 1.86 along c, with a root mean square of 4.27. On their own k-mesh, these sums have 0.51 states per eV and atom at the Fermi level.", "The resistivity times λ is 13.6 × 10⁻¹⁶ Ω m² in the ab plane and 62.1 along c, with a harmonic mean of 18.4."]}, "run_times": {"this_property": ["r²SCAN single point with band energies (10 atoms, 196 k-points, bands at 42 k-points): 32 s on 4 vCPUs (Intel Xeon).", "r²SCAN single point with band energies, 6 runs (10 atoms, 196 k-points): from 8 s (bands at 105 k-points) to 44 s (bands at 320 k-points) on 16 vCPUs, summing to 2.5 min.", "BoltzTraP2, band interpolation and Boltzmann transport, 4 runs (10 atoms, 6 bands): from 4 s (42 irreducible k-points) to 6 s (600 irreducible k-points) on 4 vCPUs (AMD EPYC), summing to 20 s.", "Together these used 44 vCPU-minutes."]}}